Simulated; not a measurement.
{"formula": "InOBr", "space_group": "Pmmn", "property": "infrared spectrum", "method": {"name": "r²SCAN+rVV10, from the harmonic vibrations at Γ and the Born charges, with the response to a field in r²SCAN", "program": "dft", "known_error": "In our tests of r²SCAN on 200 measured infrared and Raman lines of 41 crystals, half of the frequencies were within 1.6% and nine in ten within 7%, soft ones worst, but no intensity was compared with a measurement."}, "notes": ["By symmetry, the optical modes are 3Ag + 3B2g + 3B3g, seen in Raman spectra alone; and 2B1u + 2B2u + 2B3u, seen in infrared spectra alone.", "Only a few kinds of bond are examined in naming a mode's motion, so it may also stretch others.", "The lines are at their harmonic, transverse frequencies. Stability away from Γ wasn't calculated. Intensities are areas, averaged over directions and for a mole of the formula as it's written. A relative one has the largest as 100, and is null where symmetry forbids the line. Brackets give the direction of the field that is absorbed. Only the main shares of the kinetic energy are given.", "The remaining notes are on the crystal's structure and ground state.", "The gap in r²SCAN+rVV10 is typically 20 to 30% too narrow, by our tests."], "structure": {"origin_choice": 2, "cell": {"a": 3.632, "b": 4.054, "c": 8.655}, "sites": [["In", "2a", 0.25, 0.25, 0.1145], ["O", "2b", 0.25, 0.75, 0.0379], ["Br", "2b", 0.25, 0.75, 0.66]], "relaxed_in": "r²SCAN+rVV10", "starting_structure": "a calculated one from the Materials Project"}, "values": {"infrared_active_lines": 6, "strongest_line_cm-1": 484, "its_intensity_km_per_mol": 511, "total_intensity_km_per_mol": 1210, "highest_polar_longitudinal_frequency_cm-1": 592, "lines": [{"frequency_cm-1": 50, "symmetry": "B3g", "relative_intensity": null, "raman_active": true, "kinetic_energy": "Br 100%"}, {"frequency_cm-1": 53, "symmetry": "B2u (∥ b)", "relative_intensity": 1, "raman_active": false, "kinetic_energy": "Br 62%, In 34%"}, {"frequency_cm-1": 78, "symmetry": "B2g", "relative_intensity": null, "raman_active": true, "kinetic_energy": "Br 78%, In 22%"}, {"frequency_cm-1": 115, "symmetry": "B3u (∥ a)", "relative_intensity": 8, "raman_active": false, "kinetic_energy": "Br 62%, In 32%"}, {"frequency_cm-1": 130, "symmetry": "Ag", "relative_intensity": null, "raman_active": true, "kinetic_energy": "Br 70%, In 30%"}, {"frequency_cm-1": 148, "symmetry": "B2g", "relative_intensity": null, "raman_active": true, "kinetic_energy": "In 76%, Br 22%"}, {"frequency_cm-1": 158, "symmetry": "B3g", "relative_intensity": null, "raman_active": true, "kinetic_energy": "In 97%"}, {"frequency_cm-1": 199, "symmetry": "B1u (∥ c)", "relative_intensity": 7, "raman_active": false, "kinetic_energy": "Br 62%, In 37%"}, {"frequency_cm-1": 240, "symmetry": "Ag", "relative_intensity": null, "raman_active": true, "kinetic_energy": "In 70%, Br 29%"}, {"frequency_cm-1": 279, "symmetry": "B3u (∥ a)", "relative_intensity": 77, "raman_active": false, "kinetic_energy": "O 86%", "motion": "stretches In–O"}, {"frequency_cm-1": 336, "symmetry": "Ag", "relative_intensity": null, "raman_active": true, "kinetic_energy": "O 98%", "motion": "stretches In–O"}, {"frequency_cm-1": 427, "symmetry": "B2g", "relative_intensity": null, "raman_active": true, "kinetic_energy": "O 98%", "motion": "stretches In–O"}, {"frequency_cm-1": 438, "symmetry": "B1u (∥ c)", "relative_intensity": 44, "raman_active": false, "kinetic_energy": "O 91%", "motion": "stretches In–O"}, {"frequency_cm-1": 484, "symmetry": "B2u (∥ b)", "relative_intensity": 100, "raman_active": false, "kinetic_energy": "O 88%", "motion": "stretches In–O"}, {"frequency_cm-1": 631, "symmetry": "B3g", "relative_intensity": null, "raman_active": true, "kinetic_energy": "O 97%", "motion": "stretches In–O"}]}, "ground_state": {"method": "r²SCAN+rVV10", "program": "dft", "energy_above_hull_meV_per_atom": 0, "magnetic_order": "none"}, "notes_on_the_results": {"notes": ["The Born charges, as means over directions and each element's atoms, are 3.22 for In, −2.18 for O and −1.04 for Br. A line's dipole needn't follow from the mean Born charges, since their principal values run from −2.66 to −1.72 for O and from −1.63 to −0.46 for Br."]}, "run_times": {"this_property": ["r²SCAN+rVV10 finite-difference Γ-point phonons with their ground state (6 atoms, 120 k-points): 60 s on 16 vCPUs (Intel Xeon).", "r²SCAN DFPT permittivity and Born charges with their ground state (6 atoms, 120 k-points, further k-points of its own for the field's response): 23 s on 4 vCPUs (AMD EPYC).", "Together these used 18 vCPU-minutes."]}}